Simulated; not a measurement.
{"formula": "La2Ga", "space_group": "Pnma", "property": "Bader charges", "method": {"name": "r²SCAN, with Bader's analysis of the density", "program": "our DFT code", "known_error": "In our tests on over 100 crystals, our DFT code's and VASP's mean charges of an element differed by 0.01 e in the median, and by about 0.3 e at most, in perchlorates, where our DFT code's match a calculation with all the electrons."}, "notes": ["Sites are numbered by element in the order of the structure's list, and are given only where an element's atoms differ by 0.05 e or more.", "A Bader charge is not an oxidation state: in a salt it's usually smaller, and in an alloy it also counts how the atoms share the space.", "Our own script averages the atoms' charges, and gives any maximum of the density on a bond between two like atoms of a non-metal or metalloid to those atoms.", "Electrons between the atoms, as in an electride, count as an atom's unless the density has a maximum there."], "caution": "The crystal's structure or ground state is in some doubt; see the notes after the results.", "structure": {"cell": {"a": 6.806, "b": 5.276, "c": 9.876}, "sites": [["La", "4c", 0.0047, 0.25, 0.1886], ["La", "4c", 0.2065, 0.25, 0.5812], ["Ga", "4c", 0.2256, 0.25, 0.8992]], "relaxed_in": "r²SCAN", "starting_structure": "a calculated one from the Alexandria database"}, "values": {"mean_charges_e": {"La": 0.87, "Ga": -1.74}, "charges_of_unlike_sites_e": {"La1": 0.77, "La2": 0.97}, "mean_basin_volumes_Å3": {"La": 27.6, "Ga": 33.4}}, "ground_state": {"method": "r²SCAN", "program": "our DFT code", "energy_above_hull_meV_per_atom": 4, "magnetic_order": "none"}, "notes_on_the_results": {"notes": ["The remaining notes are on the crystal's structure and ground state.", "Learned potentials relaxed some other structures of this formula and put them higher, and DFT didn't calculate them, so one may still be lower."]}, "run_times": {"this_property": ["Our DFT code, r²SCAN single point with Bader charges (12 atoms, 240 k-points): 19 s on 16 vCPUs (AMD EPYC)."]}}